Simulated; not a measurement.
{"formula": "Ba2CrO5", "space_group": "C2/m", "property": "dielectric response", "method": {"name": "r²SCAN perturbation theory, at 0 K", "program": "dft", "known_error": "In our tests against measurements, in r²SCAN, electronic permittivities under 5, in transition metals' compounds, were typically 10% off (4 crystals), and static ones under 20 were 4% off (85, mostly measured at room temperature)."}, "notes": ["In our tests on crystals that have gaps under 1.5 eV and no Pb or Bi, the electronic permittivity was up to 40% off.", "The indices and the reflectance, at normal incidence, hold well below the gap and above the vibrations, and the polarisability is by Clausius and Mossotti's relation. A single permittivity is a mean over directions, and the single index and the reflectance follow from the mean electronic permittivity. The principal indices are listed lowest first, and the birefringence is their spread.", "Tensors have x along a and y in the plane of a and b, and a Born tensor is that of the atom at its site's listed position, with a row for each direction of the field. An element's sites are numbered in the structure's order.", "The listed frequencies are harmonic, at Γ and transverse, with each degenerate set given once. Stability away from Γ wasn't calculated.", "The remaining notes are on the crystal's structure and ground state.", "The gap in r²SCAN is typically 20 to 30% too narrow, by our tests."], "caution": "Some of these results are doubtful; see the notes after them.", "values": {"static_permittivity": 11.9, "electronic_permittivity": 3.82, "ionic_permittivity": 8.1, "refractive_index": 1.96, "principal_refractive_indices": [1.909, 1.971, 1.986], "birefringence": 0.078, "reflectance_below_the_gap": 0.105, "electronic_polarisability_Å3_per_formula_unit": 16.8, "static_permittivity_tensor": [[8.09, 0, -0.63], [0, 15.9, 0], [-0.63, 0, 11.8]], "electronic_permittivity_tensor": [[3.64, 0, 0.02], [0, 3.88, 0], [0.02, 0, 3.94]], "born_charges_e": [{"site": "Ba1", "mean": 2.88, "tensor": [[2.63, 0, -0.2], [0, 3.14, 0], [-0.55, 0, 2.85]]}, {"site": "Ba2", "mean": 2.7, "tensor": [[2.85, 0, 0.21], [0, 2.64, 0], [0.24, 0, 2.63]]}, {"site": "Cr", "mean": 2.95, "tensor": [[2.99, 0, -0.34], [0, 2.73, 0], [0.05, 0, 3.13]]}, {"site": "O1", "mean": -2.75, "tensor": [[-2.35, 0, -0.15], [0, -2.96, 0], [0.08, 0, -2.94]]}, {"site": "O2", "mean": -1.37, "tensor": [[-2.96, 0, -0.13], [0, -0.6, 0], [-0.28, 0, -0.56]]}, {"site": "O3", "mean": -1.36, "tensor": [[-0.76, 0, -0.38], [0, -0.59, 0], [-0.37, 0, -2.72]]}, {"site": "O4", "mean": -1.52, "tensor": [[-1.2, -0.66, 0.5], [-0.66, -2.18, 0.82], [0.41, 0.8, -1.2]]}], "infrared_active_frequencies_cm-1": [59, 74, 74, 79, 102, 110, 125, 138, 139, 294, 325, 352, 370, 388, 394, 402, 416, 876, 884, 917, 942], "permittivity_that_each_adds": [2.04, 0.79, 1.54, 0.11, 0.08, 0.22, 0.4, 0.0, 0.78, 0.83, 0.31, 0.0, 0.3, 0.0, 0.17, 0.02, 0.16, 0.12, 0.05, 0.09, 0.09], "other_optical_frequencies_cm-1": [49, 52, 62, 79, 84, 93, 97, 124, 127, 140, 142, 178, 249, 296, 351, 358, 398, 400, 411, 474, 887, 889, 923, 935], "highest_polar_longitudinal_frequency_cm-1": 976}, "structure": {"cell": {"a": 14.453, "b": 5.946, "c": 7.532, "beta": 116.21}, "sites": [["Ba", "4i", 0.0142, 0, 0.2659], ["Ba", "4i", 0.3477, 0, 0.8836], ["Cr", "4i", 0.3315, 0, 0.3524], ["O", "4g", 0, 0.2473, 0], ["O", "4i", 0.2156, 0, 0.3413], ["O", "4i", 0.4156, 0, 0.5848], ["O", "8j", 0.1552, 0.2732, 0.7614]], "relaxed_in": "r²SCAN", "starting_structure": "a calculated one from the Open Quantum Materials Database"}, "ground_state": {"method": "r²SCAN", "program": "dft", "energy_above_hull_meV_per_atom": 8, "magnetic_order": "none"}, "notes_on_the_results": {"notes": ["The least direct gap is only 1.35 eV in r²SCAN, whose gaps are usually too narrow, so the electronic permittivity and the figures that grow with it may be too large. In our tests r²SCAN's ε∞ was 7% above measurement in GaAs, but 29% in Cu₂O, whose band edge has d states.", "Of the 8.10 that the ions add to the mean permittivity, 2.04 comes from the vibration at 59 cm⁻¹ (kinetic energy 70% O, 15% Cr and 15% Ba), 1.54 from that at 74 cm⁻¹ (56% O, 28% Ba and 16% Cr) and 0.83 from that at 294 cm⁻¹ (95% O). The polar vibrations' mean frequency, weighted by what each adds and taken over inverse squares, is 84 cm⁻¹.", "The lowest optical vibration's kinetic energy is 47% Ba, 38% O and 15% Cr, and the highest one's 68% O and 32% Cr.", "The structure's symmetry forbids piezoelectricity."]}, "run_times": {"this_property": ["r²SCAN DFPT Γ-point phonons, permittivity and Born charges with their ground state (16 atoms, 100 k-points, further k-points of its own for the field's response): 69 s on 16 vCPUs (AMD EPYC)."]}}